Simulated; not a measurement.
{"formula": "YO(NO3)", "space_group": "Aem2", "property": "effective masses", "method": {"name": "r²SCAN+rVV10 without spin–orbit coupling or phonons, as the bare bands' conductivity masses, averaged over each edge's carriers at 300 K", "program": "The DFT code and BoltzTraP2 26.3.1"}, "notes": ["The layers lie in the bc plane.", "A carrier's mass is the harmonic mean over directions.", "The distance to the next band is the least at one k-point, among the states within 0.1 eV of the edge.", "A density-of-states mass gives the effective density of states at 300 K, and can lie under the conductivity mass where a band isn't parabolic.", "Coordinates of k are in the reciprocal axes of the conventional cell.", "The remaining notes are on the crystal's structure and ground state.", "The gap in r²SCAN+rVV10 is typically 20 to 30% too narrow, by our tests."], "caution": "Some of these results are doubtful; see the notes after them.", "values": {"electron_mass_mₑ": 4.1, "electron_masses_by_direction_mₑ": {"along b": 2.7, "along c": 4.1, "along a": 8.1}, "electron_mass_within_layers_mₑ": 3.3, "electron_density_of_states_mass_mₑ": 3.4, "effective_density_of_conduction_states_at_300_K_per_cm3": 1.6e+20, "conduction_bottom_at": "zone-boundary point k = (0.5, 0, 1)", "distance_to_the_next_conduction_band_eV": 0.25, "hole_mass_mₑ": 3.1, "hole_masses_by_direction_mₑ": {"along b": 1.4, "along a": 5.1, "along c": 12}, "hole_mass_within_layers_mₑ": 2.6, "hole_density_of_states_mass_mₑ": 5.0, "effective_density_of_valence_states_at_300_K_per_cm3": 2.8e+20, "valence_top_at": "zone-boundary point k = (0, 0, 1)", "distance_to_the_next_valence_band_eV": 0.14}, "structure": {"cell": {"a": 9.506, "b": 5.438, "c": 5.556}, "sites": [["Y", "4c", 0.119, 0.25, 0], ["N", "4c", 0.3471, 0.25, 0.3724], ["O", "4a", 0, 0, 0.2408], ["O", "4c", 0.452, 0.25, 0.489], ["O", "8d", 0.2851, 0.0518, 0.3019]], "relaxed_in": "r²SCAN+rVV10", "starting_structure": "a calculated one from the Alexandria database"}, "ground_state": {"method": "r²SCAN+rVV10", "program": "dft", "energy_above_hull_meV_per_atom": 34, "magnetic_order": "none"}, "notes_on_the_results": {"notes": ["HSE06 puts the valence top near k = (0, 0, 0.57), so the holes' masses may differ from these.", "The remaining notes are on the crystal's structure and ground state.", "The crystal lies 34 meV per atom above another structure of this formula, one from Alexandria in space group Pcca."], "on_the_method": {"known_error": "We have no test on bands as narrow as its electrons' and holes', whose masses depend strongly on the functional, and whose real carriers often hop as small polarons."}}, "run_times": {"this_property": ["r²SCAN+rVV10 single point with band energies, 5 runs (12 atoms, 64 k-points): from 5 s (bands at 82 k-points) to 14 s (bands at 320 k-points) on 16 vCPUs (AMD EPYC), summing to 49 s.", "BoltzTraP2, band interpolation and Boltzmann transport (12 atoms, 5 bands, 476 irreducible k-points): 7 s on 4 vCPUs (AMD EPYC).", "Together these used 14 vCPU-minutes."]}}